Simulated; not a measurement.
{"formula": "K3Cr(AsO4)2", "space_group": "P-3m1", "property": "band gap", "method": {"name": "HSE06, without phonons or spin–orbit coupling", "program": "dft", "known_error": "In our tests on 44 magnetic insulators of 3d metals, HSE06 missed the measured gap, mostly an edge of absorption, by 0.7 eV on average, and was usually too wide."}, "notes": ["Whether the gap is direct is judged in the zone of the magnetic cell, which is twice as large as the crystal's primitive cell and folds its bands.", "Excitations within a partly filled d shell can absorb light far below this gap.", "The remaining notes are on the crystal's structure and ground state.", "r²SCAN+U can choose the wrong magnetic order, or give one to a crystal that really has none."], "values": {"band_gap_eV": 4.27, "gap_type": "direct", "least_direct_gap_eV": 4.27, "sizes_of_the_largest_moments_within_atomic_spheres_μB": {"Cr": 2.48}}, "structure": {"cell": {"a": 5.555, "c": 7.465}, "sites": [["K", "1a", 0, 0, 0], ["K", "2d", "1/3", "2/3", 0.2958], ["Cr", "1b", 0, 0, 0.5], ["As", "2d", "1/3", "2/3", 0.7367], ["O", "2d", "1/3", "2/3", 0.9568], ["O", "6i", 0.1669, 0.8331, 0.6599]], "relaxed_in": "r²SCAN+U (U = 1 eV on Cr)", "starting_structure": "a calculated one from the Alexandria database"}, "ground_state": {"method": "r²SCAN+U", "program": "dft", "energy_above_hull_meV_per_atom": 41, "band_gap_eV": 2.77, "magnetic_order": "antiferromagnetic"}, "run_times": {"this_property": ["HSE06 single point with band energies (28 atoms, 30 k-points, bands at 6 k-points, spin-polarised): 3.0 min on 16 vCPUs (Intel Xeon)."]}}